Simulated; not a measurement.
{"formula": "KLiSb2Se4", "space_group": "Cmcm", "property": "relaxed structure and formation energy", "method": {"name": "r²SCAN+rVV10", "program": "dft"}, "notes": ["A learned potential took the relaxation's first steps, and DFT finished it. No distortion of lower symmetry was looked for, except any that an order of spins or orbitals brings, so the crystal may be unstable against one.", "The values with spin–orbit coupling rest on a further run, with no atom moved. All the others leave it out.", "The hull is built from a list of measured and predicted phases of these elements, in the same method. Most of those were relaxed by a learned potential and then loosely by DFT, which in a few left the potential's cell as it was.", "A label such as Se1 counts that element's sites, in the structure's order.", "Our list of phases has no other structure of this formula, so none was compared.", "Its two gaps alone don't show whether spin–orbit coupling has inverted the bands.", "With spin–orbit coupling a gap in r²SCAN+rVV10 is usually too narrow, unless the bands are inverted, so it needn't be nearer the real one than the gap without."], "caution": "Some of these results are doubtful; see the notes after them.", "values": {"formation_energy_eV_per_atom": -0.732, "energy_above_hull_meV_per_atom": 34, "cohesive_energy_eV_per_atom": 3.1, "band_gap_eV": 0.33, "gap_is_direct": true, "least_direct_gap_eV": 0.33, "density_g_per_cm3": 4.81, "volume_Å3_per_atom": 26.13, "magnetic_order": "none", "formation_energy_with_spin_orbit_eV_per_atom": -0.725, "band_gap_with_spin_orbit_eV": 0.16, "least_direct_gap_with_spin_orbit_eV": 0.16, "dimensions_of_bonding": 3, "is_polar": false, "nearest_neighbours_Å": {"Li–Se": 2.44, "Sb–Se": 2.85, "K–Se": 3.21}, "neighbours": {"K": "8 Se (2 at 3.21, 4 at 3.38 and 2 at 3.95 Å) and 3 Li (1 at 3.73 and 2 at 3.80 Å) [1 more Se at 4.47 Å]", "Li": "4 Se (2 at 2.44 and 2 at 2.52 Å) [LiSe₄ tetrahedron, angles 108 to 117°]", "Sb": "6 Se at 2.85 to 2.93 Å [SbSe₆ octahedron, angles 84 to 96°]", "Se1": "4 Sb at 2.93 Å and 2 K at 3.95 Å", "Se2": "2 Li at 2.44 Å (117° apart), 2 Sb at 2.87 Å and 2 K at 3.21 Å", "Se3": "1 Li at 2.52 Å, 3 Sb (2 at 2.85 and 1 at 2.88 Å) and 2 K at 3.38 Å"}, "shortest_distances_of_other_pairs_Å": {"Li–Sb": 3.44}, "lowest_mixture_of_other_formulas": [{"formula": "K2Sb4Se7", "space_group": "C2/c", "share_of_atoms": 0.812, "formation_energy_eV_per_atom": -0.616, "structure_is_by_analogy": true}, {"formula": "Li2Se", "space_group": "Fm-3m", "share_of_atoms": 0.188, "formation_energy_eV_per_atom": -1.42, "structure_is_from": "the Materials Project"}], "energy_above_that_mixture_meV_per_atom": 34}, "structure": {"cell": {"a": 4.144, "b": 13.835, "c": 14.585}, "sites": [["K", "4c", 0, 0.1091, 0.25], ["Li", "4c", 0, 0.8397, 0.25], ["Sb", "8f", 0, 0.3663, 0.0637], ["Se", "4a", 0, 0, 0], ["Se", "4c", 0, 0.4323, 0.25], ["Se", "8f", 0, 0.267, 0.6097]], "relaxed_in": "r²SCAN+rVV10", "before_relaxation": {"source": "a calculated one from the Alexandria database", "space_group": "Cmcm", "cell": {"a": 4.189, "b": 14.109, "c": 14.778}, "sites": [["K", "4c", 0, 0.1074, 0.25], ["Li", "4c", 0, 0.8387, 0.25], ["Sb", "8f", 0, 0.3668, 0.0634], ["Se", "4a", 0, 0, 0], ["Se", "4c", 0, 0.4307, 0.25], ["Se", "8f", 0, 0.2648, 0.6082]]}}, "notes_on_the_results": {"notes": ["With a gap as narrow as this crystal's, r²SCAN+rVV10 can put the wrong valley lowest, as it does in Ge.", "Through its 4 Se, Li shares edges with 4 Sb, and corners with 2 Li (Li–Se–Li 117°) and 2 Sb. Through its 6 Se, Sb shares edges with 2 Li and 5 Sb, and corners with 1 Li and 3 Sb (Sb–Se–Sb 143 to 180°). That count leaves out K.", "The formation energy is relative to bcc K, bcc Li, rhombohedral Sb and trigonal Se.", "No moments survive from a start with parallel spins.", "The band gap is direct, at the zone-boundary point k = (0, 1, 0). Here k is in the reciprocal axes of the conventional cell.", "In r²SCAN+rVV10, a gap as narrow as this crystal's is often half the real one, or less."], "on_the_method": {"known_error": "On compounds with a large volume per atom in our tests, it missed measured formation enthalpies by 0.06 eV per atom and volumes by 1.7% on average. Its competing phases and elements may have used any of our builds. Put on one zero, their energies agreed within 0.13 meV per atom in nine of ten, but about one magnetic run in fifty ended in another state."}}, "run_times": {"relaxation_and_ground_state": ["The learned potential PET-MAD, first guess at the structure, which DFT may not use (16 atoms): 9 s on 4 vCPUs (AMD EPYC).", "r²SCAN+rVV10 single point, 4 runs (16 atoms): from 21 s (40 k-points, light settings) to 35 s (24 k-points, spin-polarised) on 4 vCPUs (Intel Xeon), summing to 1.9 min.", "r²SCAN+rVV10 single point (16 atoms, 96 k-points): 11 s on 16 vCPUs (Intel Xeon).", "r²SCAN+rVV10 relaxation (16 atoms, 48 k-points, 6 steps): 18 s on 16 vCPUs (Intel Xeon).", "r²SCAN+rVV10 single point with band energies, 2 runs (16 atoms, 80 k-points): 10 s (bands at 4 k-points) and 39 s (bands at 84 k-points) on 16 vCPUs (Intel Xeon).", "r²SCAN+rVV10+SOC single point with band energies, 2 runs (16 atoms, 40 k-points): 21 s (bands at 10 k-points) and 21 s (with a search for the band edges over many further k-points) on 16 vCPUs (Intel Xeon).", "Together these used 40 vCPU-minutes."]}}